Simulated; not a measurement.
{"formula": "CsPbBr3", "space_group": "Pnma", "property": "the electronic and static permittivities, Born charges and optical vibrations at Γ", "method": {"name": "a repeat of the dielectric response, starting from the crystal as relaxed in r²SCAN+rVV10", "program": "VASP 6.6.1", "run_in": "r²SCAN+rVV10", "the_first_calculation_was_run_in": "r²SCAN+rVV10", "as_run": ["VASP calculated the response to a field from finite fields, and the vibrations at Γ from displacements in r²SCAN+rVV10, for the crystal as our DFT code relaxed it."], "by_quantity": ["birefringence: r²SCAN+rVV10, of the electrons alone, at long wavelengths; in size", "refractive index: r²SCAN+rVV10, of the electrons alone, at long wavelengths"], "the_first_calculation_in_general": "Perturbation theory gives the electronic permittivity and, except in most magnets, the Born charges. Where it can't take the ground state's functional, another stands in. Harmonic vibrations give the ions' part. Against measurements, r²SCAN's electronic permittivity was typically 5% off (HSE06's 2%), at worst 31% high or 66% low, and the top frequency 3%. Across 120 crystals, r²SCAN's static permittivity was typically 4% off below 20, and 21% above. Our DFT code gives the electrons' response and force constants. A repeat uses VASP. Our own scripts take slopes where runs give only forces or Berry phases, impose symmetry and sum rules, find the modes, and apply Gonze and Lee's formulas.", "caveats": ["VASP's response to a field is on a fixed k-mesh, and unlike our DFT code's has no test of its own error."]}, "notes": ["VASP calculated the response to a field from finite fields, and the vibrations at Γ from displacements in r²SCAN+rVV10, for the crystal as our DFT code relaxed it.", "VASP's response to a field is on a fixed k-mesh, and unlike our DFT code's has no test of its own error. We set its finite fields up to 2.5 times as strong as those from which VASP warns of tunnelling."], "structure": {"cell": {"a": 8.434, "b": 11.736, "c": 7.909}, "sites": [["Cs", "4c", 0.0727, 0.25, 0.4746], ["Pb", "4a", 0, 0, 0], ["Br", "4c", 0.4958, 0.25, 0.57], ["Br", "8d", 0.196, 0.5362, 0.6891]], "relaxed_in": "r²SCAN+rVV10", "starting_structure": "a measured one from the Crystallography Open Database"}, "values": {"electronic_permittivity": 4.11, "static_permittivity": 16.6, "refractive_index": 2.027, "birefringence": 0.058, "lowest_optical_vibration_at_Γ_in_cm⁻¹": 23, "highest_vibration_at_Γ_without_the_longitudinal_shift_in_cm⁻¹": 158, "highest_vibration_at_Γ_with_the_longitudinal_shift_in_cm⁻¹": 158}, "notes_on_the_results": {"notes": ["Electronic permittivity ε∞, with the ions held: 4.13 along a, 4.21 along b and 3.98 along c, with a mean of 4.11. Well below the gap and above the vibrations, the mean gives a refractive index of 2.027, and the birefringence is 0.058.", "Born charges in e, as means over directions: Cs +1.26, Pb +3.95, Br1 −1.77 (principal values −3.81, −0.81 and −0.69), Br2 −1.72 (principal values −3.60, −0.79 and −0.76).", "Static permittivity, with the ions free and the cell held: 17.7 along a, 16.9 along b and 15.3 along c, with a mean of 16.6. Of the 12.5 that the ions add to the mean, 2.56 comes from the vibration at 82 cm⁻¹ (kinetic energy 83% Br and 17% Pb), 1.67 from that at 83 cm⁻¹ (84% Br and 16% Pb) and 1.59 from that at 80 cm⁻¹ (75% Br and 18% Pb). The lowest vibration that adds 0.1 or more is at 27 cm⁻¹ (71% Pb and 29% Br), and adds 0.20. The polar vibrations' mean frequency, weighted by what each adds and taken over inverse squares, is 63 cm⁻¹.", "Optical vibrations at Γ, without the longitudinal shift, run from 23 to 158 cm⁻¹, and number 57. The lowest one's kinetic energy is 51% Pb and 39% Br, and the highest one's 100% Br. With the field that a long polar wave brings, the polar vibrations reach 154 cm⁻¹ at most, so the highest frequency is still the 158 of one that isn't polar."]}, "run_times": {"this_calculation": ["VASP, r²SCAN+rVV10 finite-field permittivity and Born charges with their ground state (20 atoms, 48 k-points): 3.5 h on 16 vCPUs (AMD EPYC).", "VASP, r²SCAN+rVV10 forces in one displaced cell for Γ phonons, 17 runs (20 atoms, 24 k-points): 4.7 to 11 min each on 16 vCPUs, summing to 1.8 h.", "Together these used 86 vCPU-hours."]}}